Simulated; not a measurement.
{"formula": "YIn(PO4)2", "space_group": "I-4m2", "property": "electric field gradients and quadrupole couplings", "method": {"name": "r²SCAN", "program": "dft", "known_error": "In our tests on 74 crystals, 83 quadrupole couplings of various elements lay typically 10% from the measured ones, and within 25% four times in five, though small ones can be far off."}, "notes": ["The gradients are for atoms at rest. Vzz is the tensor's principal value of largest size. A coupling is the size of eQVzz/h, for the isotope's tabulated quadrupole moment Q (Stone, IAEA, INDC(NDS)-0833, 2021). A site's number counts its element's sites in the structure's order.", "Spin–orbit coupling is left out, which can move the gradients at and beside In. In our tests it moved some heavy elements' by next to nothing, and Bi's in Bi₂Se₃ by over half.", "The remaining notes are on the crystal's structure and ground state.", "The gap in r²SCAN is typically 20 to 30% too narrow, by our tests."], "structure": {"cell": {"a": 6.817, "c": 5.949}, "sites": [["Y", "2a", 0, 0, 0], ["In", "2c", 0, 0.5, 0.25], ["P", "2b", 0, 0, 0.5], ["P", "2d", 0, 0.5, 0.75], ["O", "8i", 0.1774, 0, 0.6614], ["O", "8i", 0.3258, 0, 0.085]], "relaxed_in": "r²SCAN", "starting_structure": "a calculated one, made by putting other elements into a structure from the Materials Project or the Crystallography Open Database and relaxing it with the learned potential PET-OMat"}, "values": {"sites": {"Y": {"Vzz_1e21_V_per_m2": -1.95, "asymmetry": 0.0}, "In": {"Vzz_1e21_V_per_m2": -3.93, "asymmetry": 0.0, "Vzz_axis": "along c", "isotope": "115In", "quadrupole_coupling_size_MHz": 73.4, "highest_NQR_line_MHz": 12.2}, "P1": {"Vzz_1e21_V_per_m2": -0.48, "asymmetry": 0.0}, "P2": {"Vzz_1e21_V_per_m2": -1.25, "asymmetry": 0.0}, "O1": {"Vzz_1e21_V_per_m2": 10.4, "asymmetry": 0.25, "isotope": "17O", "quadrupole_coupling_size_MHz": 6.45, "highest_NQR_line_MHz": 1.91}, "O2": {"Vzz_1e21_V_per_m2": 9.07, "asymmetry": 0.36, "isotope": "17O", "quadrupole_coupling_size_MHz": 5.61, "highest_NQR_line_MHz": 1.64}}}, "ground_state": {"method": "r²SCAN", "program": "dft", "energy_above_hull_meV_per_atom": 28, "magnetic_order": "none"}, "notes_on_the_results": {"notes": ["By Löwdin's projections, In's p orbital along the axis of Vzz holds 0.37 electrons, and the two across it 0.38 each on average. These counts move charge from anions to cations, so they compare only between sites with like neighbours, and to about 0.03 electron. In our tests an imbalance of under 0.2 electron followed the gradient poorly."]}, "run_times": {"this_property": ["r²SCAN single point with electric field gradients (12 atoms, 256 k-points): 11 s on 4 vCPUs (AMD EPYC).", "r²SCAN single point (12 atoms, 256 k-points): 15 s on 4 vCPUs (AMD EPYC).", "Together these used 1.7 vCPU-minutes."]}}